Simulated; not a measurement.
{"formula": "VFePt3", "space_group": "C2/c", "property": "magnetic ground state among collinear orders", "method": {"name": "r²SCAN", "program": "dft", "known_error": "On metals of V to Ni other than oxides and halides in our tests, it told rightly whether a magnet has a net moment or is an antiferromagnet in 82 of 96, made strong magnets' net moments 14% too large on average, and gave moments to 13 of 22 that have no magnetic order. Its competing phases and elements may have used any of our builds. Put on one zero, their energies agreed within 0.13 meV per atom in nine of ten, but about one magnetic run in fifty ended in another state."}, "notes": ["The moments are spins alone, and a site's is that within a sphere whose radius is about 0.4 of its atom's shortest bond.", "A label such as Pt1 counts that element's sites, in the structure's order.", "The values with spin–orbit coupling rest on a further run, with no atom moved and the spins started along c. All the others leave it out.", "Moments that are too large can reverse the polarisation's sign, as they do in iron.", "r²SCAN puts the magnetic metals Cr, Fe and Co too low in energy beside many of their compounds, so one that has been made can seem unstable, most of all where that element is among its competing phases.", "In our tests r²SCAN made most magnetic metals' net moments too large, a few by over half. A weak moment can be several times too large, and even a large one may not be real."], "caution": "Some of these results are doubtful; see the notes after them.", "structure": {"cell": {"a": 4.673, "b": 13.87, "c": 4.67, "beta": 108.42}, "sites": [["V", "4e", 0, 0.1472, 0.25], ["Fe", "4e", 0, 0.3509, 0.25], ["Pt", "4e", 0, 0.5557, 0.25], ["Pt", "4e", 0, 0.7495, 0.25], ["Pt", "4e", 0, 0.9441, 0.25]], "relaxed_in": "r²SCAN", "starting_structure": "a calculated one from the Alexandria database"}, "values": {"magnetic_order": "ferrimagnetic", "kind_of_order_is_decided_in_this_method": true, "net_moment_μB_per_formula_unit": 2.33, "magnetisation_T": 0.38, "site_moments_μB": {"V": -1.35, "Fe": 3.3, "Pt1": 0.21, "Pt2": 0.19, "Pt3": 0.25}, "spin_polarisation_at_fermi_level_percent": -22, "with_spin_orbit": {"sizes_of_spin_moments_μB": {"V": 1.33, "Fe": 3.28, "Pt": 0.2}, "net_spin_moment_μB_per_formula_unit": 2.28}, "without_it_on_the_same_k_points": {"sizes_of_spin_moments_μB": {"V": 1.35, "Fe": 3.29, "Pt": 0.21}, "net_spin_moment_μB_per_formula_unit": 2.3}, "list_of_orders": [{"order": "the ground state's order (spins opposed in all of the Fe–V pairs at 2.73 Å, all at 2.83 Å, all at 3.79 Å and none of the V–V pairs at 4.70 Å)", "energy_meV_per_magnetic_atom": 0}, {"order": "spins opposed in all of the Fe–V pairs at 2.73 Å, all at 2.83 Å, all at 3.79 Å and all of the V–V pairs at 4.70 Å", "energy_meV_per_magnetic_atom": 9.1}, {"order": "spins opposed in all of the Fe–V pairs at 2.73 Å, all at 2.83 Å, none at 3.79 Å and half of the V–V pairs at 4.70 Å", "energy_meV_per_magnetic_atom": 23}]}, "ground_state": {"method": "r²SCAN", "program": "dft", "energy_above_hull_meV_per_atom": 38}, "notes_on_the_results": {"notes": ["By their coarse meshes of k-points, the list's energies can be several meV off.", "The polarisation is averaged over about 0.1 eV, and is negative since it favours the minority spin.", "Spins are opposed in all of the Fe–V pairs at 2.73 Å and in all at 2.83 Å.", "This is the lowest state found from 22 collinear starts. The list's distances and energies, per V or Fe atom, are from rougher runs with fewer k-points, on the structure relaxed from parallel spins. Some spins of a parallel start turned over by themselves, so there is no relaxed parallel state to compare with. The list leaves out further states, from +39 up."]}}